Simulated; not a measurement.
{"formula": "YWB4", "space_group": "Pbam", "property": "quasiparticle band gap", "method": {"name": "G₀W₀ from HSE06, without phonons or spin–orbit coupling, but for the values that name the coupling", "program": "dft", "known_error": "In our tests on six crystals whose gaps in r²SCAN are too narrow to start from, G₀W₀ from HSE06 without spin–orbit coupling was 0.1 to 0.5 eV wider than the measured gap."}, "notes": ["For the gap with spin–orbit coupling, each band edge is moved as the coupling moves it in r²SCAN.", "The DFT code gives the quasiparticle levels, and our own scripts extrapolate them in plane waves and k-points and interpolate them onto a denser mesh of k-points.", "Coordinates of k are in the reciprocal axes of the conventional cell."], "caution": "Some of these results are doubtful; see the notes after them.", "values": {"band_gap_eV": 0.46, "gap_type": "indirect", "valence_top_at": "zone-boundary point k = (0.5, 0, 0)", "conduction_bottom_at": "near k = (0.38, 0, 0.1)", "least_direct_gap_eV": 0.59, "least_direct_gap_at": "near k = (0.33, 0, 0)", "numerical_error_eV": 0.07, "quasiparticle_weight_at_valence_top": 0.78, "quasiparticle_weight_at_conduction_bottom": 0.79, "gap_between_the_same_states_in_HSE06_eV": 0.43, "gap_between_the_same_states_with_bare_exchange_eV": 3.4, "band_gap_with_spin_orbit_eV": 0.46, "least_direct_gap_with_spin_orbit_eV": 0.6}, "structure": {"cell": {"a": 6.03, "b": 11.653, "c": 3.62}, "sites": [["Y", "4g", 0.1272, 0.1494, 0], ["W", "4g", 0.1297, 0.4161, 0], ["B", "4h", 0.024, 0.693, 0.5], ["B", "4h", 0.1136, 0.5472, 0.5], ["B", "4h", 0.1341, 0.9681, 0.5], ["B", "4h", 0.214, 0.8139, 0.5]], "relaxed_in": "r²SCAN", "starting_structure": "a calculated one from the Materials Project"}, "ground_state": {"method": "r²SCAN", "program": "dft", "energy_above_hull_meV_per_atom": 0, "band_gap_eV": 0.29, "band_gap_with_spin_orbit_eV": 0.3, "magnetic_order": "none"}, "notes_on_the_results": {"notes": ["Those differ slightly, which adds to the error of any difference between the runs, and can by itself fail a check.", "At their nearest, the two edges' k-points lie 0.22 Å⁻¹ apart.", "On 64 k-points, with the screening and the empty bands cut off at 100 eV, G₀W₀'s gap is an unconverged 0.33 eV. Extrapolating the mesh, from 32 and 64 points, changes that by +0.02 eV. Extrapolating the basis, by runs with harder PAW files and cutoffs of up to 260 eV on a coarser mesh, and by a remainder that is fitted to higher cutoffs in small cells, changes it by +0.10 eV. An edge lies between the mesh's points, where the correction is interpolated. The numerical error is about ±0.07 eV, mostly from the basis.", "Spin–orbit coupling changes r²SCAN's gap by under 0.02 eV."]}, "run_times": {"this_property": ["G₀W₀@HSE06 quasiparticle energies with their ground state (24 atoms, 32 k-points, 652 bands, 100 eV screening cutoff): 55 s on 16 vCPUs (AMD EPYC).", "G₀W₀@HSE06 quasiparticle energies with their ground state (24 atoms, 64 k-points, 652 bands, 100 eV screening cutoff): 1.7 min on 60 vCPUs (Intel Xeon).", "G₀W₀@HSE06 quasiparticle energies with their ground state (24 atoms, 6 k-points, 652 bands, 100 eV screening cutoff): 45 s on 4 vCPUs (AMD EPYC).", "G₀W₀@HSE06 quasiparticle energies with their ground state, 2 runs (24 atoms, 6 k-points): 8.8 min (723 bands, 105 eV screening cutoff) and 18 min (1,326 bands, 165 eV screening cutoff) on 16 vCPUs (AMD EPYC).", "G₀W₀@HSE06 quasiparticle energies with their ground state (24 atoms, 6 k-points, 2,523 bands, 260 eV screening cutoff): 32 min on 60 vCPUs (Intel Xeon).", "r²SCAN single point with band energies (24 atoms, 135 k-points, bands at 18 k-points): 9 s on 16 vCPUs (AMD EPYC).", "r²SCAN single point with band energies (24 atoms, 135 k-points, bands at 4 k-points): 15 s on 4 vCPUs (AMD EPYC).", "r²SCAN+SOC single point with band energies (24 atoms, 64 k-points, with a search for the band edges over many further k-points): 22 s on 16 vCPUs (AMD EPYC).", "Together these used 42 vCPU-hours."]}}